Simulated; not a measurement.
{"subject": "GaAs with Sc on 1.56% of the Ga sites (3.4×10²⁰ cm⁻³)", "series": ["Dopants on 1.56% of the Ga sites of GaAs (3.4×10²⁰ cm⁻³)", "Sc on Ga in GaAs"], "host": {"name": "GaAs", "space_group": "F-43m", "conventional_vectors_ang": {"a": [5.668, 0.0, 0.0], "b": [0.0, 5.668, 0.0], "c": [0.0, 0.0, 5.668]}, "about": "Its lattice was relaxed beforehand in our DFT code, with r²SCAN.", "conduction_edge_at": "Γ", "valence_edge_at": "Γ"}, "cell": {"about": "One neutral dopant in a periodic cell with the undoped lattice, so the dopants form an ordered array, all of them substitutional, with no pairs, clusters or compensating defects. It doesn't show whether so much can be dissolved, or how much of it would be active in a real sample. In particular, one neutral dopant can't form a negative DX centre by taking another's electron.", "formula": "Ga63As64Sc", "nearest_dopants_apart_ang": 16.0, "vectors_ang": [[0.0, 11.336, 11.336], [11.336, 0.0, 11.336], [11.336, 11.336, 0.0]]}, "structure": {"method": "r²SCAN in VASP 6.6.1 (our patched build), on a k-mesh of 3×3×3, through Γ, with our own optimiser. PBEsol first relaxed 6 starts with no symmetry in a cell of 64 atoms: the dopant on its site, with its neighbours moved out or in, with a bond broken in either of two ways, and shaken. r²SCAN then relaxed the lowest few there, each with the symmetry that it nearly had, and the best once more with no symmetry and a bond stretched. The lowest, and up to three others that might be lower at this concentration, were then relaxed in this cell. A form with less symmetry is taken only if it's lower by about 0.03 eV. In r²SCAN, a dopant whose valence differs from the replaced atom's began with a moment, and unless one is given lost it, or was lower without it. A hybrid's own relaxation, which wasn't run, might trap a carrier that this leaves free.", "site": "Ga site, beside 4 As", "point_group": "-43m", "keeps_the_site's_symmetry": true, "dopant's_move_ang": 0.0, "bonds_ang": ["As 2.588", "As 2.588", "As 2.588", "As 2.588"], "the_replaced_atom's_bonds_ang": ["As 2.454", "As 2.454", "As 2.454", "As 2.454"], "atoms_near_the_dopant_ang": ["Sc 0.000 0.000 0.000", "As 1.494 -1.494 -1.494", "As -1.494 -1.494 1.494", "As 1.494 1.494 1.494", "As -1.494 1.494 -1.494", "Ga 2.860 2.860 0.005", "Ga -2.860 -2.860 0.005", "Ga 2.860 0.005 2.860", "Ga -0.005 -2.860 2.860", "Ga -2.860 0.005 -2.860", "Ga -0.005 2.860 -2.860", "Ga 0.005 2.860 2.860", "Ga -2.860 -0.005 2.860", "Ga -2.860 2.860 -0.005", "Ga 0.005 -2.860 -2.860", "Ga 2.860 -0.005 -2.860", "Ga 2.860 -2.860 -0.005"]}, "lattice_strain": {"method": "r²SCAN in VASP 6.6.1 (our patched build): the doped cell's stress, less the undoped cell's and corrected for the plane waves' cutoff and the forces left on its atoms, over the host's stiffness. This is the strain that would free the cell, to first order, averaged over the dopant's orientations. It includes the free carriers' own effect. The bands below are at the undoped lattice, and the gap's further change is the undoped host's under this strain, in r²SCAN.", "known_error": "Against measured lattices, for 17 dopants in Si, Ge, diamond, GaAs, GaSb and two oxides, the median error in the strain over the dopants' density was 0.25 Å³, or 9%, with every sign right, which passed our check. In those oxides, Nb's in SrTiO₃ was 1% too large, and Sn's in In₂O₃ 37% too small. It has no layered host.", "mean_linear_strain_percent": 0.141, "linear_strain_over_the_dopants'_density_ang3": 4.11, "gap's_further_change_eV": -0.034}, "bands": {"method": "Each method is a self-consistent run in VASP 6.6.1 (our patched build) on the structure above, with a Gaussian smearing of 0.08 eV and no spin–orbit coupling. Our own script unfolds its orbitals by projecting them on the host's Bloch states. A doped cell's band edge is where most of the weight of the host's edge state has gone, so the dopant's own states may lie in the gap beyond it. Where the dopant splits degenerate states, an edge or valley is the mean of those that fold onto one k-point of the cell. Changes are from the same cell with no dopant, and an edge's own shift is against the mean potential at the cores of the host's atoms beyond the dopant's neighbours. A share on an atom is that of the weight within all the atoms' spheres. Carriers count as free where over half of their orbital (or 35%, if that gives a whole number of them) lies on the host's few states nearest the edge, or nearly all on its nearest dozen, and the edge itself holds some. Two filled orbitals that share one such state evenly count as one. The plane waves reach 430 eV, with the PAW files As_GW, Ga_d_GW and Sc_sv. The array folds host states near the conduction edge onto each other, and the dopant's self-consistent potential mixes them. The scattering potential is the root-mean-square matrix element between those that first become nearly level, about 0.43 eV from the edge and 0.96 Å⁻¹ apart, times the cell's volume. Where a second band is nearly level at the same wavevector, the mean includes the element with it too, which may be zero by symmetry. In the Born approximation the rate of scattering between them goes as its square. It isn't a mobility, and says nothing of scattering between other states. It's left out where the dopant mixes them strongly with further levels. Levels are from the doped cell's valence edge, and their ranges are over the k-points that were run. The dopant's own are the states with over a quarter of their weight on it, within the energies that were looked at.", "known_error": "For 11 isovalent dopants in tetrahedral hosts and In₂O₃, HSE06's change of gap, with the lattice free, always had the measured sign, and a median error of 0.02 eV, or 18% (15 to 34% in the meta-GGAs). It missed our check on the differences between one host's dopants. In our tests on F in ZnO and Al in Si, a cutoff of 620 eV with finer grids moved the meta-GGAs' change of gap, Fermi level and mass by at most 1%. For Al in 54 atoms of Si, a finer k-mesh moved HSE06's by 3%, 1% and under 1%. The array's shape matters. For 147 dopants in two shapes of cell, scaled to one concentration, r²SCAN's change of gap differed by a median of 0.012 eV (28% of it), and for one in ten by over 0.04 eV, or more than its own size. ", "r²SCAN, a meta-GGA": {"k_mesh": "3×3×3, through Γ", "spin": "It was run without spin.", "outcome": "It gives no free carriers.", "gap_change_eV": 0.062, "conduction_edge": {"shift_eV": 0.028, "weight_kept_percent": 96, "on_the_dopant_percent": 0.1}, "valence_edge": {"shift_eV": -0.034, "weight_kept_percent": 98, "on_the_dopant_percent": 1.7}, "gap_between_the_cell's_filled_and_empty_bands_at_the_k_points_run_eV": 0.988, "next_valleys": [{"band": "conduction", "at": "L", "from_the_edge_when_undoped_eV": 0.41, "change_eV": -0.012}], "conduction_band_at_the_level_that_one_electron_for_each_dopant_would_reach": {"slope_over_the_undoped_band's": 0.95, "at_each_pair_of_k_points": [0.94, 0.95, 0.95, 0.95], "with_only_the_seven_nearest_put_down_to_the_array": 0.94, "with_the_array's_own_slowing": 0.91, "weight_kept_percent": 91, "on_the_dopant_percent": 3.8, "mostly_in_its_shell": "d", "on_the_replaced_atom_when_undoped_percent": 0.9}, "scattering_potential_for_electrons_eV_ang3": 50.0, "dopant's_own_levels": [{"shell": "d", "lies": "in the conduction band", "mean_eV": 1.87, "range_eV": [1.63, 2.22], "filled_percent": 0, "on_the_dopant_percent": 51}], "energies_looked_at_eV": [-1.2, 3.1]}, "TASK, a meta-GGA made for band gaps": {"k_mesh": "3×3×3, through Γ", "spin": "It was run without spin.", "outcome": "It gives no free carriers.", "gap_change_eV": 0.057, "conduction_edge": {"shift_eV": 0.022, "weight_kept_percent": 95, "on_the_dopant_percent": 0.0}, "valence_edge": {"shift_eV": -0.035, "weight_kept_percent": 98, "on_the_dopant_percent": 1.5}, "gap_between_the_cell's_filled_and_empty_bands_at_the_k_points_run_eV": 1.599, "next_valleys": [{"band": "conduction", "at": "L", "from_the_edge_when_undoped_eV": 0.338, "change_eV": -0.01}], "conduction_band_at_the_level_that_one_electron_for_each_dopant_would_reach": {"slope_over_the_undoped_band's": 0.94, "at_each_pair_of_k_points": [0.94, 0.94, 0.94, 0.94], "with_only_the_seven_nearest_put_down_to_the_array": 0.94, "with_the_array's_own_slowing": 0.91, "weight_kept_percent": 91, "on_the_dopant_percent": 4.2, "mostly_in_its_shell": "d", "on_the_replaced_atom_when_undoped_percent": 1.0}, "scattering_potential_for_electrons_eV_ang3": 57.0, "dopant's_own_levels": [{"shell": "d", "lies": "in the conduction band", "mean_eV": 2.3, "range_eV": [2.15, 2.41], "filled_percent": 0, "on_the_dopant_percent": 59}, {"shell": "d", "lies": "in the conduction band", "mean_eV": 2.77, "range_eV": [2.72, 2.81], "filled_percent": 0, "on_the_dopant_percent": 42}], "energies_looked_at_eV": [-1.2, 3.6]}, "LAK, a meta-GGA made for gaps and bonding": {"k_mesh": "3×3×3, through Γ", "spin": "It was run without spin.", "outcome": "It gives no free carriers.", "gap_change_eV": 0.055, "conduction_edge": {"shift_eV": 0.021, "weight_kept_percent": 95, "on_the_dopant_percent": 0.0}, "valence_edge": {"shift_eV": -0.033, "weight_kept_percent": 98, "on_the_dopant_percent": 1.7}, "gap_between_the_cell's_filled_and_empty_bands_at_the_k_points_run_eV": 1.47, "next_valleys": [{"band": "conduction", "at": "L", "from_the_edge_when_undoped_eV": 0.271, "change_eV": -0.01}], "scattering_potential_for_electrons_eV_ang3": 45.0, "dopant's_own_levels": [{"shell": "d", "lies": "in the conduction band", "mean_eV": 2.11, "range_eV": [1.87, 2.43], "filled_percent": 0, "on_the_dopant_percent": 54}], "energies_looked_at_eV": [-1.2, 3.4]}, "no_result": {"HSE06": "It wasn't run in this cell."}, "agreement": "The methods agree on the number of free carriers. At the undoped lattice the gap widens in r²SCAN, TASK and LAK."}, "run_times": ["PBEsol relaxation of a doped cell in VASP, 6 runs (64 atoms): 136 to 485 s each on 8 vCPUs (AMD EPYC, Intel Xeon).", "r²SCAN relaxation of a doped cell in VASP, 3 runs (64 to 128 atoms): 849 to 6,749 s each on 32 vCPUs (AMD EPYC, Intel Xeon).", "r²SCAN bands of the doped cell in VASP (128 atoms): 4,398 s on 32 vCPUs (AMD EPYC).", "r²SCAN bands of the undoped cell in VASP (128 atoms): 3,334 s on 32 vCPUs (Intel Xeon).", "TASK bands of the doped cell in VASP (128 atoms): 4,648 s on 32 vCPUs (Intel Xeon).", "TASK bands of the undoped cell in VASP (128 atoms): 2,604 s on 32 vCPUs (AMD EPYC).", "LAK bands of the doped cell in VASP (128 atoms): 5,896 s on 32 vCPUs (Intel Xeon).", "LAK bands of the undoped cell in VASP (128 atoms): 3,151 s on 32 vCPUs (AMD EPYC).", "r²SCAN stress of the doped cell in VASP (128 atoms): 4,294 s on 32 vCPUs (Intel Xeon).", "r²SCAN stress of the undoped cell in VASP (128 atoms): 3,345 s on 32 vCPUs (AMD EPYC)."]}